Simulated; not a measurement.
{"formula": "TaBe", "space_group": "Cmcm", "property": "plasma frequency and Fermi velocity", "method": {"name": "r²SCAN", "program": "The DFT code and BoltzTraP2 26.3.1", "known_error": "In our tests on 28 metals, its plasma frequencies missed the measured ones by 13% in the median and were mostly too high, most of all in the magnets Fe and FeSn, at 1.7 and 2.6 times the measured."}, "notes": ["BoltzTraP2 interpolated the bands from 616 irreducible k-points. The sums over the Fermi surface are at 300 K, without spin–orbit coupling. The plasma frequency is Drude's, unscreened. All electrons are taken to have one mean free path λ, which isn't calculated. Correlations that make electrons heavier are left out."], "structure": {"cell": {"a": 3.392, "b": 9.154, "c": 3.36}, "sites": [["Ta", "4c", 0, 0.1492, 0.25], ["Be", "4c", 0, 0.4334, 0.25]], "relaxed_in": "r²SCAN", "starting_structure": "a calculated one, made by putting other elements into a structure from the Materials Project or the Crystallography Open Database and relaxing it with the learned potential PET-OMat"}, "values": {"plasma_frequency_eV": 5.26, "rms_fermi_velocity_1e5_m_per_s": 4.75, "resistivity_times_mean_free_path_1e-16_ohm_m2": 8.93, "lowest_plasma_frequency_eV": 4.67, "highest_plasma_frequency_eV": 6.18, "resistivity_times_mean_free_path_along_best_axis_1e-16_ohm_m2": 6.28, "resistivity_times_mean_free_path_along_worst_axis_1e-16_ohm_m2": 11.6}, "ground_state": {"method": "r²SCAN", "program": "dft", "energy_above_hull_meV_per_atom": 13, "magnetic_order": "none"}, "notes_on_the_results": {"notes": ["The plasma frequency is 6.18 eV along c, 4.81 along a and 4.67 along b, with a root mean square of 5.26. On their own k-mesh, these sums have 0.61 states per eV and atom at the Fermi level.", "The resistivity times λ is 6.28 × 10⁻¹⁶ Ω m² along c, 11.1 along b and 11.6 along a, with a harmonic mean of 8.93."]}, "run_times": {"this_property": ["r²SCAN single point with band energies, 3 runs (4 atoms, 864 k-points): from 6 s (bands at 240 k-points) to 12 s (bands at 320 k-points) on 4 vCPUs, summing to 26 s.", "BoltzTraP2, band interpolation and Boltzmann transport, 2 runs (4 atoms, 4 bands): 5 s (240 irreducible k-points) and 5 s (616 irreducible k-points) on 4 vCPUs (AMD EPYC).", "Together these used 2.4 vCPU-minutes."]}}